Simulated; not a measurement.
{"formula": "Sc3Zn3N", "space_group": "Fd-3m", "property": "electron–phonon coupling and superconductivity", "method": {"name": "Harmonic phonons and their coupling to the electrons by linear response in r²SCAN, without spin–orbit coupling, and then the isotropic Eliashberg equations, with an assumed μ* of 0.13, the conventional value (arXiv:cond-mat/9604124), which we take at the phonons' root mean square energy", "program": "dft", "known_error": "In our tests on 39 superconductors it gave 0.3 to 5.5 times the measured transition temperature, and typically 1.3 times, on 20 its λ was typically 1.5 times the value inferred from experiment, and a few metals that hardly superconduct, or don't, got transitions of up to 12 K."}, "notes": ["The mesh of phonons stands for a supercell 12 Å wide. The electrons' smearing of 0.4 eV, with which the phonons were calculated, can hide a weak charge-density wave. For the sums over the Fermi surface, the phonons and their coupling were interpolated onto a much denser mesh.", "The anisotropic transition temperature is from equations that let the gap vary over the Fermi surface, and follow the density of states away from the Fermi level.", "A transition temperature of zero means that none was found down to 0.1 K."], "values": {"electron_phonon_coupling_lambda": 0.27, "lambda_by_the_element_that_moves": {"Sc": 0.12, "Zn": 0.12, "N": 0.03}, "three_lowest_branches_share_of_lambda_percent": 3, "most_strongly_coupled_share_of_the_zone_that_gives_half_of_lambda_percent": 32, "superconducting_temperature_K": 0.0, "superconducting_temperature_at_other_mu_star_K": {"0.10": 0, "0.16": 0}, "superconducting_temperature_anisotropic_K": 0.12, "sommerfeld_coefficient_with_phonon_enhancement_mJ_per_K2_per_mol_of_formula_units": 8.5, "states_of_both_spins_at_fermi_level_per_eV_per_atom": 0.41, "plasma_energy_eV": 1.6, "root_mean_square_fermi_speed_1e6_m_per_s": 0.2, "coupling_weighted_logarithmic_mean_phonon_energy_meV": 23, "coupling_weighted_root_mean_square_phonon_energy_meV": 28, "lambda_times_mean_square_phonon_energy_meV2": 210, "phonon_energy_below_which_half_of_lambda_lies_meV": 21, "highest_phonon_energy_meV": 57}, "structure": {"origin_choice": 2, "cell": {"a": 11.995}, "sites": [["Sc", "48f", 0.4385, 0.125, 0.125], ["Zn", "16c", 0, 0, 0], ["Zn", "32e", 0.2047, 0.2047, 0.2047], ["N", "16d", 0.5, 0.5, 0.5]], "relaxed_in": "r²SCAN", "starting_structure": "a calculated one from the Alexandria database"}, "ground_state": {"method": "r²SCAN", "program": "dft", "energy_above_hull_meV_per_atom": 0, "magnetic_order": "none"}, "notes_on_the_results": {"notes": ["With an eighth of the points on the mesh for the Fermi surface, λ comes out 5% lower. The density of states on the mesh for the Fermi surface is 9% above the converged one, so λ is probably about as much too high. The figure that is given for the states at the Fermi level is the converged one, and not the mesh's. There were 2 runs, in which the phonons' mesh, the k-points and the Fermi surface's mesh stood for supercells of the following widths. At 12, 36 and 96 Å, the Fermi surface wasn't well resolved, and λ was 0.26. The run at 12, 36 and 144 Å gave this result. The phonons' own mesh wasn't refined. At q = (0.5, 0.5, 0.5) in the reciprocal axes of the cell that is given, where a distortion would double the primitive cell, the phonons are merely interpolated, so an instability there could be missed."]}, "run_times": {"this_property": ["r²SCAN single point, 2 runs (28 atoms): 11 s (3×3×3 k-mesh) and 52 s (6×6×6 k-mesh) on 4 vCPUs.", "r²SCAN relaxation (28 atoms, 5×5×5 k-mesh, 2 steps): 43 s on 4 vCPUs (Intel Xeon Platinum 8259CL).", "r²SCAN DFPT electron–phonon coupling with its ground state, Boltzmann resistivity and Eliashberg equations, 2 runs (28 atoms, 108 k-points, 4-point q-mesh): 9.7 h (2,048-point fine k- and q-mesh) and 10 h (6,912-point fine k- and q-mesh) on 60 vCPUs (Intel Xeon).", "Together these used 1192 vCPU-hours."]}}